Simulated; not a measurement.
{"formula": "CaAu4Al8Si", "space_group": "P4mm", "property": "electric field gradients and quadrupole couplings", "method": {"name": "r²SCAN", "program": "dft", "known_error": "These runs use's own PAW data, which differ from the ground state's."}, "notes": ["The gradients are for atoms at rest. Vzz is the tensor's principal value of largest size. A coupling is the size of eQVzz/h, for the isotope's tabulated quadrupole moment Q (Stone, IAEA, INDC(NDS)-0833, 2021). A site's number counts its element's sites in the structure's order.", "Spin–orbit coupling is left out, which can move the gradients at and beside Au. In our tests it moved some heavy elements' by next to nothing, and Bi's in Bi₂Se₃ by over half."], "caution": "Some of these results are doubtful; see the notes after them.", "values": {"sites": {"Ca": {"Vzz_1e21_V_per_m2": 2.12, "asymmetry": 0.0, "isotope": "43Ca", "quadrupole_coupling_size_MHz": 2.09, "highest_NQR_line_MHz": 0.449}, "Au1": {"Vzz_1e21_V_per_m2": 7.23, "asymmetry": 0.0, "Vzz_axis": "along c", "isotope": "197Au", "quadrupole_coupling_size_MHz": 95.6, "highest_NQR_line_MHz": 47.8}, "Au2": {"Vzz_1e21_V_per_m2": 6.87, "asymmetry": 0.0, "Vzz_axis": "along c", "isotope": "197Au", "quadrupole_coupling_size_MHz": 90.9, "highest_NQR_line_MHz": 45.4}, "Au3": {"Vzz_1e21_V_per_m2": -5.28, "asymmetry": 0.0, "Vzz_axis": "along c", "isotope": "197Au", "quadrupole_coupling_size_MHz": 69.8, "highest_NQR_line_MHz": 34.9}, "Au4": {"Vzz_1e21_V_per_m2": -14.2, "asymmetry": 0.0, "Vzz_axis": "along c (towards a neighbouring Si)", "isotope": "197Au", "quadrupole_coupling_size_MHz": 188, "highest_NQR_line_MHz": 94.0}, "Al1": {"Vzz_1e21_V_per_m2": 2.01, "asymmetry": 0.38, "isotope": "27Al", "quadrupole_coupling_size_MHz": 7.12, "highest_NQR_line_MHz": 2.08}, "Al2": {"Vzz_1e21_V_per_m2": 0.25, "asymmetry": 0.94, "isotope": "27Al", "quadrupole_coupling_size_MHz": 0.885, "highest_NQR_line_MHz": 0.236}, "Al3": {"Vzz_1e21_V_per_m2": -0.28, "asymmetry": 0.72, "isotope": "27Al", "quadrupole_coupling_size_MHz": 0.996, "highest_NQR_line_MHz": 0.276}, "Al4": {"Vzz_1e21_V_per_m2": 0.91, "asymmetry": 0.33, "isotope": "27Al", "quadrupole_coupling_size_MHz": 3.22, "highest_NQR_line_MHz": 0.946}, "Si": {"Vzz_1e21_V_per_m2": -1.46, "asymmetry": 0.0}}}, "structure": {"cell": {"a": 4.229, "c": 14.501}, "sites": [["Ca", "1a", 0, 0, 0], ["Au", "1a", 0, 0, 0.2881], ["Au", "1a", 0, 0, 0.7046], ["Au", "1b", 0.5, 0.5, 0.4966], ["Au", "1b", 0.5, 0.5, 0.9128], ["Al", "2c", 0.5, 0, 0.1878], ["Al", "2c", 0.5, 0, 0.3927], ["Al", "2c", 0.5, 0, 0.6021], ["Al", "2c", 0.5, 0, 0.809], ["Si", "1b", 0.5, 0.5, 0.0821]], "relaxed_in": "r²SCAN", "starting_structure": "a calculated one, made by putting other elements into a structure from the Materials Project or the Crystallography Open Database and relaxing it with the learned potential PET-OMat"}, "ground_state": {"method": "r²SCAN", "program": "dft", "energy_above_hull_meV_per_atom": 13, "magnetic_order": "none"}, "notes_on_the_results": {"notes": ["At Au2, a coarser mesh of k-points changes the gradient by 8%.", "At Au3, a coarser mesh of k-points changes the gradient by 11%.", "By Löwdin's projections in the DFT code, Au1's d orbitals hold 9.48 electrons, and dxy + dx²−y² − (dxz + dyz)/2 − dz² is −0.01, with z along the axis of Vzz; Au2's d orbitals hold 9.49 electrons, and dxy + dx²−y² − (dxz + dyz)/2 − dz² is −0.01, with z along the axis of Vzz; Au4's d orbitals hold 9.56 electrons, and dxy + dx²−y² − (dxz + dyz)/2 − dz² is +0.04, with z along the axis of Vzz. These counts move charge from anions to cations, so they compare only between sites with like neighbours, and to about 0.03 electron. A positive imbalance makes Vzz more positive, but uneven p orbitals, which aren't counted, often outweigh it.", "The gradient at Au1, Au2, Au3 and Au4 is less sure than the known error says. Those of linear gold(I) were 11 to 38% too small, and those of square-planar gold(III) up to 1.9 mm/s off, most of all where the measured one is near zero.", "At Ca, Al1, Al2, Al3, Al4 and Si, a coarser mesh of k-points may change the gradient by up to a quarter, or by 0.04 × 10²¹ V/m² where it is small.", "Where the asymmetry is near 1, Vzz's sign and axis say little.", "The remaining notes are on the crystal's structure and ground state.", "The crystal lies 13 meV per atom above another structure of this formula, one built by analogy with a form of SmAu₄Al₈Si, in space group I4/mmm."]}, "run_times": {"this_property": ["r²SCAN single point with electric field gradients (14 atoms, 726 k-points): 87 s on 4 vCPUs (Intel Xeon).", "r²SCAN single point with electric field gradients on a coarser k-mesh as a check (14 atoms, 392 k-points): 48 s on 4 vCPUs (Intel Xeon).", "r²SCAN single point (14 atoms, 392 k-points): 52 s on 4 vCPUs (AMD EPYC).", "Together these used 12 vCPU-minutes."]}}